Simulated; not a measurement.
{"material": "amorphous SiO₂/largely crystalline HfO₂ with an oxide layer of 75% V and 25% Lu", "family": "dipole layers between amorphous silica and largely crystalline hafnia", "design": {"dopant": "Lu", "codopant": "V", "share": 75}, "added_cations_1e14_per_cm2": {"Lu": 1.81, "V": 5.44}, "method": "Learned potentials made this structure. NEP89 quenched the two films, and PET-MAD relaxed them, and then, with every mass set to 25 u, melted the middle of the stack at 5000 K, held it at 3200 K for 4.5 ps, cooled it to 1400 K in 9 ps and then to 100 K, and relaxed it. r²SCAN at 500 eV (PAW, Γ point, dipole correction) then relaxed it for up to 12 steps, towards 0.12 eV/Å. Atoms tagged 0 stayed where the potentials put them, and those tagged 2 moved as one body. The undoped stacks' and crystalline oxides' values were calculated beforehand in the DFT code, with the same PAW files. A threshold shift is the vacuum step of a blank, which is the same stack with a layer of HfO₂, less this stack's.", "check_against_measurements": "This method missed its check: for six elements, differences between mean shifts were 0.32 V off, where 0.25 was allowed and predicting no change gives 0.44. That supports a large change's direction, and not its size. The other quantities are unchecked. No measured shift was compared for Lu. No measured shift was compared for V.", "limits": "There is no silicon channel, gate metal or fixed charge, and the layer was put at the interface by hand. The potentials have no explicit long-range electrostatics. PET-MAD's energies favour large dipoles more than r²SCAN's do, so it probably exaggerates differences between layers. The slab's free faces can set its gap. The melt's height is fixed by an assumed volume for each oxide, which the added thickness mostly repeats.", "note": "This is one small glass. Its step scatters from glass to glass by 0.6 to 1.2 V, depending on the layer, so only the mean of many is a prediction. A state's shares are as the DFT code divides it among the atoms, and another division would give other shares.", "zero_of_the_shifts": "The blank only adds HfO₂ to HfO₂, which should shift nothing, yet its vacuum step lies 0.26 ± 0.05 V from that of the stack with no layer, for an unknown cause. So the zero of these shifts is unsure by about that much, and those from the blank were mostly more negative than the measured ones. This layer's mean shift is negative from the blank and positive from the stack with no layer, so the calculation doesn't show which way it moves a threshold.", "threshold_shift_of_all_cells_V": {"mean": -0.112, "standard_error": 0.066, "cells": 127, "mean_from_the_stack_with_no_layer": 0.15}, "r2SCAN": {"vacuum_step_hafnia_less_silica_eV": -1.89, "slab_gap_eV": 2.072, "highest_filled_state_shares": {"O": 0.92, "Si": 0.03, "Hf": 0.0, "Lu": 0.04, "V": 0.0}, "lowest_empty_state_shares": {"O": 0.26, "Si": 0.01, "Hf": 0.0, "Lu": 0.0, "V": 0.73}, "threshold_shift_V": 1.123, "largest_force_left_eV_per_angstrom": 0.099, "dopants": {"Lu": {"effective_coordination_number": 4.78, "oxygen_bond_angstrom": 2.186, "share_of_its_oxygens_on_Si": 0.2, "share_of_its_oxygens_on_Hf": 0.4}, "V": {"effective_coordination_number": 3.94, "oxygen_bond_angstrom": 1.724, "share_of_its_oxygens_on_Si": 0.13, "share_of_its_oxygens_on_Hf": 0.57}}, "Si_O_Si_bridges": 44, "oxygens_on_one_Si": 8, "O_O_bonds": 0}, "structure_from_the_learned_potentials": {"cell_angstrom": [10.5, 10.5, 30.0], "elements": "O Si Si O O Si Si O O Si O O O O O O Si Si O O O O O Si O O O O O Si O O Si Si Si O O O O O Si O Si O O Si O Si O O O O O O Si Si Si O Si O Si O O O O O Si Si Si O O O O O Hf O O O O O Hf O Hf O Hf O O O O Hf O O O O O Hf O Hf Hf O Hf O O Hf Hf O O O O Hf O O Hf O O Hf Hf O Hf Hf O Hf Hf O O O Hf O O O O Hf O Hf O O Hf Hf O O O O O O O Lu V O O O O O O Lu O O V O O V V O V O V O O O O O", "tags": "10001001011011011111001100001111101001110010110010011001110010110010011122221221212122121122222112222121121211221221121211111121211221122211111111111111111111111111111111", "positions_angstrom": [[1.387, 2.727, 10.855], [0.858, 0.258, 6.647], [0.683, 7.931, 6.299], [0.767, 7.976, 7.93], [5.434, 2.845, 12.281], [5.648, 7.048, 6.554], [1.409, 3.101, 6.712], [4.866, 8.398, 12.298], [6.904, 7.275, 5.502], [1.757, 2.88, 12.438], [10.344, 9.436, 12.137], [8.52, 2.298, 8.175], [3.134, 2.011, 12.643], [5.191, 0.369, 11.609], [2.857, 6.079, 8.019], [2.301, 9.547, 12.804], [1.073, 5.611, 11.826], [4.431, 1.838, 11.562], [8.724, 7.673, 11.222], [1.744, 8.816, 10.339], [10.346, 3.455, 6.454], [1.143, 9.414, 5.765], [0.569, 2.331, 13.419], [9.164, 9.221, 11.06], [4.306, 6.373, 5.898], [8.108, 4.556, 6.953], [7.948, 8.412, 7.586], [8.141, 2.042, 5.702], [7.894, 10.159, 11.434], [7.738, 2.668, 9.537], [4.348, 4.761, 14.933], [1.384, 5.722, 10.232], [4.954, 7.011, 11.494], [8.178, 8.204, 5.966], [6.511, 0.098, 10.705], [1.36, 10.481, 8.17], [1.685, 6.778, 5.771], [3.691, 1.828, 10.079], [6.259, 9.483, 9.555], [1.14, 7.135, 12.353], [8.206, 0.493, 6.255], [6.148, 6.028, 7.702], [4.369, 6.137, 14.185], [6.993, 0.261, 7.35], [10.132, 4.946, 11.988], [1.276, 8.705, 11.923], [1.627, 2.932, 8.299], [8.802, 3.104, 6.778], [9.861, 9.483, 9.606], [5.395, 8.51, 7.283], [6.852, 3.969, 9.204], [8.797, 3.031, 10.7], [3.75, 6.78, 10.443], [9.749, 0.4, 6.769], [2.838, 5.842, 6.425], [2.508, 2.888, 9.676], [7.78, 6.491, 10.709], [6.262, 6.968, 10.568], [6.639, 9.308, 8.018], [1.596, 1.596, 6.079], [8.777, 4.097, 11.911], [2.412, 4.269, 6.139], [4.744, 10.46, 14.935], [6.76, 1.494, 9.956], [9.667, 7.594, 5.776], [8.064, 9.692, 5.26], [2.871, 5.752, 9.585], [0.899, 9.18, 9.02], [7.376, 5.182, 8.27], [8.337, 6.048, 9.241], [7.673, 5.245, 11.733], [3.404, 4.241, 9.741], [4.612, 6.523, 22.928], [4.282, 8.272, 24.739], [3.133, 10.023, 24.313], [7.09, 4.773, 24.693], [8.726, 3.509, 17.596], [9.535, 8.276, 24.736], [7.133, 10.026, 22.734], [4.644, 10.067, 19.83], [0.469, 1.273, 23.207], [9.521, 1.199, 18.014], [5.726, 4.772, 23.215], [0.517, 8.219, 21.096], [3.136, 3.022, 24.311], [1.838, 4.778, 24.689], [8.532, 3.239, 13.267], [7.139, 6.517, 22.732], [3.994, 8.072, 17.65], [6.853, 10.144, 20.477], [4.609, 3.023, 22.92], [4.608, 10.025, 22.929], [9.86, 6.526, 22.923], [1.837, 1.273, 24.679], [9.534, 4.778, 24.74], [2.5, 10.21, 20.759], [0.458, 4.78, 17.53], [8.389, 6.523, 24.316], [5.724, 1.275, 23.218], [9.532, 1.269, 24.735], [8.388, 3.024, 24.321], [8.448, 9.106, 19.821], [1.884, 3.027, 22.727], [10.024, 10.475, 19.457], [5.347, 4.853, 19.137], [7.139, 3.023, 22.735], [6.231, 4.681, 21.04], [9.86, 3.027, 22.931], [0.78, 1.114, 21.025], [7.519, 1.917, 17.236], [9.854, 10.023, 22.918], [7.093, 8.272, 24.685], [2.056, 3.073, 20.518], [1.884, 10.02, 22.726], [1.888, 6.522, 22.727], [7.581, 2.818, 20.713], [7.921, 6.016, 20.881], [4.278, 1.277, 24.739], [4.504, 7.962, 19.822], [3.136, 6.522, 24.314], [1.055, 4.934, 20.949], [4.808, 1.569, 19.234], [3.81, 8.974, 13.838], [8.828, 4.319, 20.842], [10.003, 4.543, 14.943], [3.106, 2.043, 15.293], [0.475, 4.777, 23.212], [5.976, 1.443, 21.101], [1.841, 8.275, 24.683], [1.023, 2.69, 18.927], [1.519, 9.98, 19.055], [8.387, 10.022, 24.315], [7.09, 1.277, 24.694], [8.483, 7.705, 18.225], [6.093, 8.265, 21.057], [4.28, 4.769, 24.734], [0.473, 8.276, 23.208], [5.722, 8.274, 23.215], [6.462, 3.014, 18.934], [10.007, 8.93, 17.84], [4.094, 6.063, 19.887], [8.522, 1.066, 20.589], [6.699, 8.266, 17.344], [7.012, 6.366, 19.198], [3.126, 8.342, 21.034], [1.58, 8.552, 17.34], [5.352, 7.386, 16.784], [3.848, 0.921, 17.629], [2.354, 9.817, 15.772], [5.398, 5.797, 17.287], [3.109, 7.15, 14.213], [9.576, 6.601, 19.714], [6.131, 2.367, 16.018], [4.916, 2.891, 14.366], [8.856, 6.423, 16.744], [0.878, 6.952, 16.024], [3.5, 0.605, 15.978], [8.756, 1.797, 15.361], [5.357, 7.31, 15.026], [10.387, 2.917, 17.634], [10.33, 5.691, 16.266], [3.348, 1.518, 20.749], [0.763, 6.662, 20.34], [2.024, 4.512, 12.622], [9.736, 2.835, 14.504], [4.94, 5.895, 12.68], [1.603, 6.98, 18.988], [3.819, 3.463, 19.363], [6.659, 0.559, 18.572], [0.498, 2.518, 16.174]]}, "structure_after_r2SCAN": {"cell_angstrom": [10.5, 10.5, 30.0], "elements": "O Si Si O O Si Si O O Si O O O O O O Si Si O O O O O Si O O O O O Si O O Si Si Si O O O O O Si O Si O O Si O Si O O O O O O Si Si Si O Si O Si O O O O O Si Si Si O O O O O Hf O O O O O Hf O Hf O Hf O O O O Hf O O O O O Hf O Hf Hf O Hf O O Hf Hf O O O O Hf O O Hf O O Hf Hf O Hf Hf O Hf Hf O O O Hf O O O O Hf O Hf O O Hf Hf O O O O O O O Lu V O O O O O O Lu O O V O O V V O V O V O O O O O", "tags": "10001001011011011111001100001111101001110010110010011001110010110010011122221221212122121122222112222121121211221221121211111121211221122211111111111111111111111111111111", "positions_angstrom": [[1.514, 2.717, 10.808], [0.858, 0.258, 6.647], [0.683, 7.931, 6.299], [0.767, 7.976, 7.93], [5.602, 2.856, 12.27], [5.648, 7.048, 6.554], [1.409, 3.101, 6.712], [5.071, 8.415, 12.155], [6.904, 7.275, 5.502], [1.942, 2.866, 12.362], [10.436, 9.353, 12.176], [8.52, 2.298, 8.175], [3.272, 1.98, 12.613], [5.272, 0.37, 11.651], [2.857, 6.079, 8.019], [2.443, 9.535, 12.752], [1.202, 5.6, 11.85], [4.568, 1.87, 11.561], [8.824, 7.635, 11.203], [1.766, 8.774, 10.32], [10.346, 3.455, 6.454], [1.143, 9.414, 5.765], [0.736, 2.21, 13.258], [9.243, 9.19, 11.098], [4.306, 6.373, 5.898], [8.108, 4.556, 6.953], [7.948, 8.412, 7.586], [8.141, 2.042, 5.702], [7.954, 10.101, 11.486], [7.781, 2.692, 9.559], [4.737, 4.818, 14.901], [1.465, 5.724, 10.255], [5.089, 7.003, 11.4], [8.178, 8.204, 5.966], [6.594, 0.073, 10.735], [1.36, 10.481, 8.17], [1.685, 6.778, 5.771], [3.839, 1.866, 10.062], [6.305, 9.487, 9.569], [1.362, 7.106, 12.424], [8.206, 0.493, 6.255], [6.148, 6.028, 7.702], [4.848, 6.214, 14.183], [6.993, 0.261, 7.35], [10.251, 4.956, 12.016], [1.39, 8.67, 11.924], [1.627, 2.932, 8.299], [8.802, 3.104, 6.778], [9.891, 9.509, 9.639], [5.395, 8.51, 7.283], [6.852, 3.969, 9.204], [8.843, 3.064, 10.73], [3.837, 6.77, 10.416], [9.749, 0.4, 6.769], [2.838, 5.842, 6.425], [2.612, 2.879, 9.616], [7.889, 6.457, 10.677], [6.376, 6.916, 10.454], [6.639, 9.308, 8.018], [1.596, 1.596, 6.079], [8.891, 4.114, 11.957], [2.412, 4.269, 6.139], [5.268, 10.605, 14.682], [6.86, 1.481, 10.015], [9.667, 7.594, 5.776], [8.064, 9.692, 5.26], [2.931, 5.752, 9.573], [0.899, 9.18, 9.02], [7.376, 5.182, 8.27], [8.422, 5.986, 9.214], [7.786, 5.26, 11.765], [3.481, 4.245, 9.681], [5.488, 6.307, 22.848], [5.158, 8.057, 24.658], [4.009, 9.807, 24.232], [7.966, 4.557, 24.612], [9.506, 3.308, 17.538], [10.411, 8.06, 24.656], [8.009, 9.811, 22.653], [5.48, 9.859, 19.768], [1.345, 1.057, 23.126], [10.27, 0.985, 17.901], [6.602, 4.556, 23.134], [1.385, 8.013, 21.006], [4.012, 2.807, 24.23], [2.714, 4.563, 24.608], [8.722, 3.304, 13.368], [8.015, 6.301, 22.651], [4.824, 7.862, 17.564], [7.699, 9.947, 20.393], [5.485, 2.807, 22.839], [5.484, 9.81, 22.848], [10.736, 6.311, 22.843], [2.713, 1.057, 24.598], [10.41, 4.563, 24.659], [3.336, 9.979, 20.661], [1.276, 4.518, 17.415], [9.265, 6.308, 24.236], [6.6, 1.06, 23.137], [10.408, 1.053, 24.654], [9.263, 2.808, 24.241], [9.292, 8.928, 19.714], [2.76, 2.811, 22.646], [10.858, 10.289, 19.327], [6.171, 4.648, 19.047], [8.015, 2.808, 22.654], [7.084, 4.477, 20.962], [10.736, 2.811, 22.85], [1.622, 0.894, 20.932], [8.216, 1.772, 17.173], [10.729, 9.808, 22.838], [7.969, 8.057, 24.604], [2.853, 2.832, 20.377], [2.76, 9.804, 22.645], [2.764, 6.307, 22.646], [8.437, 2.622, 20.644], [8.751, 5.814, 20.786], [5.154, 1.062, 24.658], [5.359, 7.762, 19.729], [4.012, 6.306, 24.234], [1.897, 4.721, 20.838], [5.627, 1.371, 19.174], [4.102, 9.201, 13.656], [9.678, 4.125, 20.754], [10.624, 4.406, 14.838], [3.752, 2.14, 15.439], [1.35, 4.562, 23.131], [6.823, 1.239, 21.024], [2.716, 8.059, 24.603], [1.853, 2.394, 18.769], [2.363, 9.766, 18.945], [9.263, 9.807, 24.234], [7.966, 1.062, 24.613], [9.316, 7.522, 18.134], [6.958, 8.054, 20.972], [5.156, 4.553, 24.653], [1.349, 8.061, 23.128], [6.598, 8.059, 23.134], [7.286, 2.816, 18.902], [10.848, 8.73, 17.733], [4.957, 5.865, 19.827], [9.366, 0.868, 20.496], [7.546, 8.041, 17.199], [7.837, 6.184, 19.112], [3.973, 8.118, 20.934], [2.426, 8.368, 17.206], [6.174, 7.168, 16.675], [4.685, 0.676, 17.556], [3.004, 9.847, 15.676], [6.225, 5.576, 17.198], [3.744, 7.394, 14.371], [10.41, 6.412, 19.636], [6.734, 2.365, 16.104], [5.5, 2.965, 14.429], [9.671, 6.167, 16.734], [1.673, 6.736, 15.964], [4.17, 0.622, 15.93], [9.237, 1.621, 15.285], [6.121, 7.074, 14.943], [11.143, 2.669, 17.505], [11.128, 5.468, 16.195], [4.166, 1.302, 20.657], [1.604, 6.455, 20.241], [2.167, 4.481, 12.595], [10.081, 2.776, 14.424], [5.133, 5.927, 12.611], [2.43, 6.771, 18.881], [4.63, 3.256, 19.276], [7.449, 0.359, 18.487], [1.07, 2.306, 15.98]]}, "run_times": ["melt and quench of 2 cells with the learned potential PET-MAD, 64 runs (170 atoms): 2,165 to 5,495 s each on 4 vCPUs (AMD EPYC, Intel Xeon).", "r²SCAN relaxation, 128 runs (170 atoms): 115 to 897 s each on 16 vCPUs (AMD EPYC, Intel Xeon).", "HSE06 single point, 4 runs (170 atoms): 672 to 1,406 s each on 16 vCPUs (AMD EPYC, Intel Xeon)."]}